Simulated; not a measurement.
{"formula": "Ti9O17", "space_group": "P-1", "property": "Bader charges", "method": {"name": "r²SCAN+U (U = 1.4 eV on Ti), with Bader's analysis of the density", "program": "our DFT code", "known_error": "In our tests on over 100 crystals, our DFT code's and VASP's mean charges of an element differed by 0.01 e in the median, and by about 0.3 e at most, in perchlorates, where our DFT code's match a calculation with all the electrons."}, "notes": ["Sites are numbered by element in the order of the structure's list, and are given only where an element's atoms differ by 0.05 e or more.", "A Bader charge is not an oxidation state: in a salt it's usually smaller, and in an alloy it also counts how the atoms share the space.", "Our own script averages the atoms' charges, and gives any maximum of the density on a bond between two like atoms of a non-metal or metalloid to those atoms.", "The remaining notes are on the crystal's structure and ground state.", "r²SCAN+U can choose the wrong magnetic order, or give one to a crystal that really has none.", "A U can give moments to a compound with one d electron that really has none, as it does the metal SrVO₃, and VO₂, whose ions really pair."], "values": {"mean_charges_e": {"Ti": 2.33, "O": -1.24}, "charges_of_unlike_sites_e": {"Ti1": 2.42, "Ti2": 2.41, "Ti3": 2.41, "Ti4": 2.39, "Ti5": 2.39, "Ti6": 2.36, "Ti7": 2.34, "Ti8": 2.13, "Ti9": 2.16, "Ti10": 2.41, "O1": -1.22, "O2": -1.23, "O3": -1.21, "O4": -1.25, "O5": -1.21, "O6": -1.21, "O7": -1.21, "O8": -1.22, "O9": -1.22, "O10": -1.23, "O11": -1.3, "O12": -1.32, "O13": -1.22, "O14": -1.21, "O15": -1.3, "O16": -1.23, "O17": -1.23}, "mean_basin_volumes_Å3": {"Ti": 7.1, "O": 12.4}}, "structure": {"cell": {"a": 5.552, "b": 7.138, "c": 14.78, "alpha": 96.51, "beta": 90.69, "gamma": 108.36}, "sites": [["Ti", "1a", 0, 0, 0], ["Ti", "1c", 0, 0.5, 0], ["Ti", "2i", 0.1577, 0.3993, 0.775], ["Ti", "2i", 0.1651, 0.902, 0.7737], ["Ti", "2i", 0.252, 0.4092, 0.3386], ["Ti", "2i", 0.2609, 0.9103, 0.3436], ["Ti", "2i", 0.2964, 0.3107, 0.5418], ["Ti", "2i", 0.3032, 0.8103, 0.5451], ["Ti", "2i", 0.4193, 0.8026, 0.1174], ["Ti", "2i", 0.4274, 0.3, 0.1101], ["O", "2i", 0.0384, 0.8224, 0.4543], ["O", "2i", 0.0415, 0.1144, 0.7281], ["O", "2i", 0.0503, 0.6303, 0.1252], ["O", "2i", 0.0944, 0.7578, 0.6432], ["O", "2i", 0.1294, 0.2881, 0.0367], ["O", "2i", 0.1413, 0.6156, 0.3065], ["O", "2i", 0.1985, 0.263, 0.2241], ["O", "2i", 0.211, 0.0277, 0.8933], ["O", "2i", 0.2851, 0.686, 0.805], ["O", "2i", 0.2948, 0.0157, 0.0788], ["O", "2i", 0.2924, 0.5317, 0.4772], ["O", "2i", 0.3481, 0.1882, 0.4051], ["O", "2i", 0.351, 0.6624, 0.987], ["O", "2i", 0.384, 0.449, 0.658], ["O", "2i", 0.4664, 0.1132, 0.5694], ["O", "2i", 0.4576, 0.413, 0.8439], ["O", "2i", 0.4886, 0.9487, 0.2495]], "relaxed_in": "r²SCAN+U (U = 1.4 eV on Ti)", "starting_structure": "a measured one from the Crystallography Open Database"}, "ground_state": {"method": "r²SCAN+U", "program": "our DFT code", "energy_above_hull_meV_per_atom": 4, "magnetic_order": "antiferromagnetic"}, "run_times": {"this_property": ["Our DFT code, r²SCAN+U single point with Bader charges (52 atoms, 80 k-points, spin-polarised): 5.0 min on 16 vCPUs (AMD EPYC)."]}}